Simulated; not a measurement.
{"material": "amorphous SiO₂/largely crystalline HfO₂ with an oxide layer of 75% P and 25% Sr", "family": "dipole layers between amorphous silica and largely crystalline hafnia", "design": {"dopant": "Sr", "codopant": "P", "share": 75}, "added_cations_1e14_per_cm2": {"P": 5.44, "Sr": 1.81}, "method": "Learned potentials made this structure. NEP89 quenched the two films, and PET-MAD relaxed them, and then, with every mass set to 25 u, melted the middle of the stack at 5000 K, held it at 3200 K for 4.5 ps, cooled it to 1400 K in 9 ps and then to 100 K, and relaxed it. r²SCAN at 500 eV (PAW, Γ point, dipole correction) then relaxed it for up to 12 steps, towards 0.12 eV/Å. Atoms tagged 0 stayed where the potentials put them, and those tagged 2 moved as one body. The undoped stacks' and crystalline oxides' values were calculated beforehand in the DFT code, with the same PAW files. A threshold shift is the vacuum step of a blank, which is the same stack with a layer of HfO₂, less this stack's. In trials with P alone, no chain of bonds joined the silica to the hafnia in 3 of 16 cells. The shift of such a cell is that of two separate faces with the oxide between them, and not of a bonded gate stack.", "check_against_measurements": "This method missed its check: for six elements, differences between mean shifts were 0.32 V off, where 0.25 was allowed and predicting no change gives 0.44. That supports a large change's direction, and not its size. The other quantities are unchecked. No measured shift was compared for P. Measured with Sr alone, in other stacks: the most negative of five caps of unknown dose (Kirsch et al., Applied Physics Letters, 2008), whose shifts were 0.25 to 0.6 V in size (Sivasubramani et al., VLSI Symposium 2007).", "limits": "There is no silicon channel, gate metal or fixed charge, and the layer was put at the interface by hand. The potentials have no explicit long-range electrostatics. PET-MAD's energies favour large dipoles more than r²SCAN's do, so it probably exaggerates differences between layers. The slab's free faces can set its gap. The melt's height is fixed by an assumed volume for each oxide, which the added thickness mostly repeats.", "note": "This is one small glass. Its step scatters from glass to glass by 0.6 to 1.2 V, depending on the layer, so only the mean of many is a prediction. A state's shares are as the DFT code divides it among the atoms, and another division would give other shares.", "zero_of_the_shifts": "The blank only adds HfO₂ to HfO₂, which should shift nothing, yet its vacuum step lies 0.26 ± 0.05 V from that of the stack with no layer, for an unknown cause. So the zero of these shifts is unsure by about that much, and those from the blank were mostly more negative than the measured ones.", "threshold_shift_of_all_cells_V": {"mean": -0.526, "standard_error": 0.096, "cells": 126, "mean_from_the_stack_with_no_layer": -0.262}, "r2SCAN": {"vacuum_step_hafnia_less_silica_eV": -1.278, "slab_gap_eV": 3.779, "highest_filled_state_shares": {"Si": 0.0, "O": 0.96, "Hf": 0.03, "P": 0.0, "Sr": 0.0}, "lowest_empty_state_shares": {"Si": 0.0, "O": 0.4, "Hf": 0.6, "P": 0.0, "Sr": 0.0}, "threshold_shift_V": -0.654, "largest_force_left_eV_per_angstrom": 0.54, "dopants": {"P": {"effective_coordination_number": 3.89, "oxygen_bond_angstrom": 1.533, "share_of_its_oxygens_on_Si": 0.26, "share_of_its_oxygens_on_Hf": 0.43}, "Sr": {"effective_coordination_number": 6.27, "oxygen_bond_angstrom": 2.601, "share_of_its_oxygens_on_Si": 0.08, "share_of_its_oxygens_on_Hf": 0.54}}, "Si_O_Si_bridges": 45, "oxygens_on_one_Si": 6, "O_O_bonds": 0}, "structure_from_the_learned_potentials": {"cell_angstrom": [10.5, 10.5, 30.0], "elements": "Si O O O O Si Si O O O Si O Si O O Si Si O Si Si O O O O O O O Si O O Si O O O O O O O Si O Si Si O O Si O Si O O O O Si O O O O Si O O O Si O O Si O O Si O O Si Si Si O Hf Hf O O O O O O O O Hf O Hf O O O O O Hf O Hf O Hf O O O O O Hf Hf O O Hf Hf O O O O O Hf Hf O O O O Hf Hf O O O O Hf Hf O O O O Hf Hf O O Hf Hf O Hf Hf O O O Hf O O P Sr P O O P P O O O O P O O O O O Sr O O O O O P", "tags": "0000010110110111001010101011001011000011011001010110110111100001101001002212221211111122212121211221211122121112221111221221121112222221122122111111111111111111111111111", "positions_angstrom": [[2.89, 8.423, 5.778], [7.888, 6.806, 6.126], [8.286, 2.009, 7.105], [9.665, 8.575, 5.63], [4.387, 8.602, 5.203], [7.64, 1.637, 13.734], [6.776, 9.222, 8.66], [4.091, 3.39, 9.78], [0.23, 4.956, 12.884], [8.072, 8.752, 7.796], [10.343, 9.843, 12.028], [0.24, 5.774, 10.335], [1.938, 3.24, 6.845], [7.306, 10.466, 9.617], [8.485, 6.401, 13.174], [9.33, 5.154, 9.836], [1.843, 8.073, 8.319], [3.144, 2.26, 6.366], [8.223, 7.287, 11.857], [1.388, 6.0, 6.32], [6.094, 2.108, 10.493], [4.971, 0.527, 5.613], [1.414, 9.417, 11.867], [1.742, 9.541, 5.421], [9.565, 3.452, 10.063], [8.966, 5.626, 8.315], [8.282, 6.109, 10.691], [9.678, 5.67, 13.909], [0.643, 9.047, 7.778], [0.4, 2.81, 6.541], [10.427, 1.951, 10.104], [2.182, 4.626, 6.082], [3.999, 8.203, 11.669], [2.624, 2.162, 17.279], [7.006, 9.18, 5.368], [5.868, 2.868, 6.057], [1.496, 6.551, 7.851], [10.315, 5.756, 6.022], [2.392, 8.196, 11.43], [5.966, 8.25, 9.694], [8.16, 8.385, 6.201], [6.668, 0.693, 10.943], [7.567, 1.16, 12.209], [10.125, 0.452, 6.15], [8.85, 5.644, 6.691], [1.496, 2.219, 10.497], [0.329, 9.528, 6.24], [2.189, 8.131, 9.842], [4.987, 1.571, 8.117], [9.077, 4.539, 14.943], [1.827, 6.873, 12.159], [9.874, 1.693, 7.122], [10.031, 0.698, 11.125], [5.561, 10.168, 11.506], [2.157, 7.042, 5.343], [6.707, 7.831, 12.057], [5.52, 8.565, 11.238], [2.314, 4.537, 11.105], [9.305, 8.572, 11.71], [5.635, 9.435, 7.533], [4.702, 1.822, 6.524], [6.578, 3.609, 8.419], [3.113, 8.473, 7.395], [1.152, 5.51, 11.644], [10.281, 10.207, 13.638], [1.97, 3.516, 8.43], [2.485, 3.407, 9.955], [10.328, 1.296, 8.607], [8.047, 4.34, 6.227], [5.426, 2.718, 9.184], [7.188, 3.207, 6.949], [5.518, 9.542, 5.919], [3.62, 2.079, 22.97], [0.119, 0.608, 24.363], [5.59, 5.363, 17.689], [7.115, 2.078, 22.974], [5.364, 4.566, 24.739], [5.37, 7.007, 24.79], [8.275, 5.959, 20.643], [5.371, 9.815, 24.736], [9.342, 0.784, 20.953], [3.948, 9.335, 19.371], [8.534, 8.772, 21.121], [3.446, 0.138, 20.759], [7.496, 1.882, 19.412], [0.011, 5.731, 20.698], [0.116, 4.606, 22.782], [0.114, 7.33, 22.977], [0.124, 9.857, 22.778], [5.325, 7.727, 21.098], [1.872, 9.812, 24.733], [3.389, 7.37, 20.193], [3.617, 4.607, 22.784], [3.526, 4.166, 20.659], [0.117, 2.081, 22.976], [7.309, 4.04, 20.487], [2.121, 8.738, 21.138], [3.618, 7.327, 22.98], [8.865, 4.566, 24.738], [0.281, 4.288, 19.444], [7.122, 7.326, 22.971], [0.149, 2.309, 20.307], [8.63, 1.02, 17.886], [1.858, 3.105, 21.211], [1.872, 1.754, 24.786], [3.62, 0.608, 24.361], [5.414, 9.429, 17.771], [8.863, 7.01, 24.797], [9.665, 10.005, 18.689], [9.234, 1.868, 13.985], [9.034, 3.35, 21.197], [3.624, 9.852, 22.779], [7.118, 5.86, 24.366], [8.866, 3.196, 23.265], [4.368, 5.532, 19.44], [7.09, 4.7, 18.713], [4.727, 3.479, 17.563], [0.062, 7.514, 19.973], [7.116, 0.61, 24.365], [8.867, 8.446, 23.262], [1.448, 0.574, 20.179], [1.865, 4.562, 24.738], [8.871, 9.819, 24.73], [6.118, 7.394, 18.325], [7.274, 0.361, 20.821], [1.867, 8.443, 23.262], [2.193, 5.862, 20.877], [3.69, 2.296, 19.532], [4.27, 6.471, 16.552], [5.365, 1.759, 24.792], [5.366, 3.198, 23.264], [5.37, 8.444, 23.263], [1.861, 7.005, 24.792], [7.118, 9.856, 22.781], [0.113, 5.858, 24.368], [7.087, 7.6, 20.153], [5.422, 3.599, 21.173], [1.868, 3.196, 23.262], [3.614, 5.858, 24.369], [0.238, 8.514, 16.585], [8.865, 1.759, 24.792], [7.119, 4.604, 22.783], [10.448, 9.496, 20.45], [5.317, 0.668, 21.13], [6.83, 0.595, 14.654], [10.252, 0.89, 14.676], [0.649, 3.699, 16.935], [7.746, 3.845, 15.498], [3.45, 8.871, 16.82], [2.576, 7.146, 18.327], [3.122, 7.388, 16.916], [3.967, 2.214, 17.981], [10.322, 1.987, 18.343], [9.64, 0.466, 16.003], [2.026, 6.939, 15.885], [1.062, 1.553, 14.93], [0.427, 7.113, 16.185], [8.041, 8.866, 14.781], [7.108, 3.128, 14.221], [7.277, 10.22, 16.927], [6.763, 4.884, 15.961], [4.773, 0.918, 17.73], [1.374, 10.498, 17.297], [10.498, 5.984, 17.056], [5.642, 9.124, 15.704], [8.225, 2.837, 16.514], [6.787, 9.574, 19.391], [10.454, 6.826, 14.714], [7.036, 9.701, 15.426]]}, "structure_after_r2SCAN": {"cell_angstrom": [10.5, 10.5, 30.0], "elements": "Si O O O O Si Si O O O Si O Si O O Si Si O Si Si O O O O O O O Si O O Si O O O O O O O Si O Si Si O O Si O Si O O O O Si O O O O Si O O O Si O O Si O O Si O O Si Si Si O Hf Hf O O O O O O O O Hf O Hf O O O O O Hf O Hf O Hf O O O O O Hf Hf O O Hf Hf O O O O O Hf Hf O O O O Hf Hf O O O O Hf Hf O O O O Hf Hf O O Hf Hf O Hf Hf O O O Hf O O P Sr P O O P P O O O O P O O O O O Sr O O O O O P", "tags": "0000010110110111001010101011001011000011011001010110110111100001101001002212221211111122212121211221211122121112221111221221121112222221122122111111111111111111111111111", "positions_angstrom": [[2.89, 8.423, 5.778], [7.888, 6.806, 6.126], [8.286, 2.009, 7.105], [9.665, 8.575, 5.63], [4.387, 8.602, 5.203], [7.958, 1.534, 13.717], [6.776, 9.222, 8.66], [4.125, 3.353, 9.77], [0.339, 4.886, 12.753], [8.072, 8.752, 7.796], [10.43, 9.759, 11.951], [0.31, 5.774, 10.252], [1.938, 3.24, 6.845], [7.332, 10.471, 9.596], [8.665, 6.364, 13.204], [9.389, 5.125, 9.819], [1.843, 8.073, 8.319], [3.144, 2.26, 6.366], [8.327, 7.211, 11.876], [1.388, 6.0, 6.32], [6.119, 2.064, 10.5], [4.971, 0.527, 5.613], [1.516, 9.41, 11.79], [1.742, 9.541, 5.421], [9.62, 3.431, 10.063], [8.966, 5.626, 8.315], [8.35, 6.018, 10.729], [9.891, 5.604, 13.859], [0.643, 9.047, 7.778], [0.4, 2.81, 6.541], [10.473, 1.927, 10.105], [2.182, 4.626, 6.082], [4.093, 8.211, 11.672], [3.033, 2.257, 17.26], [7.006, 9.18, 5.368], [5.868, 2.868, 6.057], [1.496, 6.551, 7.851], [10.315, 5.756, 6.022], [2.495, 8.182, 11.398], [6.017, 8.25, 9.72], [8.16, 8.385, 6.201], [6.775, 0.69, 10.965], [7.741, 1.222, 12.16], [10.125, 0.452, 6.15], [8.85, 5.644, 6.691], [1.542, 2.197, 10.488], [0.329, 9.528, 6.24], [2.288, 8.097, 9.815], [4.987, 1.571, 8.117], [9.41, 4.428, 14.889], [1.906, 6.862, 12.104], [9.874, 1.693, 7.122], [10.107, 0.637, 11.092], [5.752, 10.126, 11.605], [2.157, 7.042, 5.343], [6.804, 7.74, 12.074], [5.635, 8.537, 11.286], [2.398, 4.545, 11.036], [9.393, 8.493, 11.624], [5.635, 9.435, 7.533], [4.702, 1.822, 6.524], [6.578, 3.609, 8.419], [3.113, 8.473, 7.395], [1.237, 5.512, 11.552], [10.352, 10.009, 13.569], [1.97, 3.516, 8.43], [2.526, 3.382, 9.934], [10.328, 1.296, 8.607], [8.047, 4.34, 6.227], [5.461, 2.69, 9.194], [7.188, 3.207, 6.949], [5.518, 9.542, 5.919], [4.136, 1.641, 22.896], [0.635, 0.171, 24.29], [5.946, 5.11, 17.652], [7.631, 1.641, 22.901], [5.88, 4.128, 24.666], [5.886, 6.57, 24.717], [8.936, 5.581, 20.786], [5.887, 9.378, 24.663], [9.817, 0.381, 20.796], [4.425, 8.975, 19.337], [9.011, 8.349, 21.003], [3.907, -0.235, 20.713], [7.944, 1.588, 19.401], [0.527, 5.414, 20.73], [0.632, 4.169, 22.709], [0.63, 6.892, 22.904], [0.64, 9.42, 22.705], [5.904, 7.26, 20.976], [2.388, 9.375, 24.66], [3.902, 6.995, 20.137], [4.132, 4.17, 22.711], [3.999, 3.799, 20.618], [0.633, 1.644, 22.903], [7.812, 3.687, 20.48], [2.628, 8.366, 21.082], [4.133, 6.89, 22.907], [9.381, 4.128, 24.665], [0.76, 3.963, 19.445], [7.637, 6.888, 22.898], [0.644, 1.94, 20.239], [9.127, 0.612, 17.909], [2.357, 2.704, 21.152], [2.387, 1.317, 24.713], [4.136, 0.171, 24.288], [5.795, 9.116, 17.708], [9.379, 6.573, 24.724], [10.201, 9.603, 18.552], [9.567, 1.734, 13.953], [9.521, 2.921, 21.148], [4.139, 9.415, 22.706], [7.634, 5.422, 24.293], [9.382, 2.758, 23.192], [4.704, 5.151, 19.337], [7.391, 4.989, 19.042], [5.395, 3.087, 17.591], [0.587, 7.146, 19.906], [7.632, 0.173, 24.292], [9.383, 8.008, 23.189], [1.924, 0.207, 20.088], [2.381, 4.125, 24.665], [9.387, 9.381, 24.657], [6.337, 7.145, 18.172], [7.746, -0.084, 20.758], [2.382, 8.006, 23.189], [2.714, 5.509, 20.912], [4.158, 1.96, 19.474], [4.506, 5.984, 16.521], [5.881, 1.322, 24.719], [5.882, 2.76, 23.191], [5.886, 8.006, 23.19], [2.377, 6.567, 24.719], [7.634, 9.418, 22.708], [0.628, 5.421, 24.295], [7.62, 7.083, 19.946], [5.925, 3.242, 21.097], [2.384, 2.759, 23.189], [4.13, 5.42, 24.296], [0.802, 8.448, 16.325], [9.381, 1.321, 24.718], [7.634, 4.166, 22.71], [10.948, 9.101, 20.338], [5.799, 0.254, 21.055], [7.215, 0.391, 14.562], [10.54, 0.673, 14.609], [0.863, 3.686, 17.032], [8.157, 3.702, 15.532], [3.817, 8.436, 16.744], [2.941, 6.799, 18.345], [3.423, 6.982, 16.907], [4.378, 1.978, 17.918], [10.782, 1.681, 18.273], [9.946, 0.306, 15.956], [2.26, 6.499, 15.961], [1.436, 1.169, 14.756], [0.715, 7.0, 16.112], [8.381, 8.643, 14.808], [7.438, 2.98, 14.313], [7.594, 10.062, 16.872], [7.195, 4.746, 16.036], [4.872, 0.558, 17.56], [1.979, 10.389, 17.079], [10.564, 6.049, 17.04], [5.967, 8.96, 15.615], [8.722, 2.765, 16.56], [7.306, 9.197, 19.258], [10.783, 6.684, 14.638], [7.37, 9.524, 15.38]]}, "run_times": ["melt and quench of 2 cells with the learned potential PET-MAD, 64 runs (169 atoms): 3,320 to 8,867 s each on 4 vCPUs (AMD EPYC).", "r²SCAN relaxation, 127 runs (169 atoms): 142 to 1,340 s each on 16 vCPUs (AMD EPYC, Intel Xeon).", "HSE06 single point, 4 runs (169 atoms): 420 to 1,516 s each on 16 vCPUs (AMD EPYC, Intel Xeon)."]}